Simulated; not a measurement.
{"formula": "BaZn2", "space_group": "C2/c", "property": "electron–phonon coupling and superconductivity", "method": {"name": "Harmonic phonons and their coupling to the electrons by linear response in r²SCAN, without spin–orbit coupling, and then the isotropic Eliashberg equations, with an assumed μ* of 0.13, the conventional value (arXiv:cond-mat/9604124), which we take at the phonons' root mean square energy", "program": "dft", "known_error": "In our tests on 39 superconductors it gave 0.3 to 5.5 times the measured transition temperature, and typically 1.3 times, on 20 its λ was typically 1.5 times the value inferred from experiment, and a few metals that hardly superconduct, or don't, got transitions of up to 12 K."}, "notes": ["The mesh of phonons stands for a supercell 12 Å wide. The electrons' smearing of 0.4 eV, with which the phonons were calculated, can hide a weak charge-density wave. For the sums over the Fermi surface, the phonons and their coupling were interpolated onto a much denser mesh.", "Our own script gets the gap at 0 K, which is Δ and not 2Δ, from the isotropic transition by Mitrović's fit, the coherence length from that gap, and the penetration depth from λ and the plasma energy, as means over directions for a crystal without defects."], "caution": "Some of these results are doubtful; see the notes after them.", "values": {"electron_phonon_coupling_lambda": 0.74, "lambda_by_the_element_that_moves": {"Ba": 0.34, "Zn": 0.39}, "three_lowest_branches_share_of_lambda_percent": 50, "most_strongly_coupled_share_of_the_zone_that_gives_half_of_lambda_percent": 40, "superconducting_temperature_K": 2.0, "superconducting_temperature_at_other_mu_star_K": {"0.10": 2.7, "0.16": 1.4}, "superconducting_temperature_anisotropic_K": 2.0, "superconducting_temperature_by_mcmillans_formula_K": 2.2, "superconducting_temperature_by_allen_and_dynes_formula_K": 2.3, "superconducting_gap_meV": 0.31, "gap_spread_percent": 42, "london_penetration_depth_nm": 73, "coherence_length_nm": 190, "sommerfeld_coefficient_with_phonon_enhancement_mJ_per_K2_per_mol_of_formula_units": 6.2, "states_of_both_spins_at_fermi_level_per_eV_per_atom": 0.5, "plasma_energy_eV": 3.5, "root_mean_square_fermi_speed_1e6_m_per_s": 0.5, "coupling_weighted_logarithmic_mean_phonon_energy_meV": 6.3, "coupling_weighted_root_mean_square_phonon_energy_meV": 8.7, "lambda_times_mean_square_phonon_energy_meV2": 56, "phonon_energy_below_which_half_of_lambda_lies_meV": 6.2, "highest_phonon_energy_meV": 17}, "structure": {"cell": {"a": 9.519, "b": 7.549, "c": 5.049, "beta": 121.59}, "sites": [["Ba", "4e", 0, 0.1859, 0.25], ["Zn", "8f", 0.1665, 0.4046, 0.9159]], "relaxed_in": "r²SCAN", "starting_structure": "a calculated one from the Materials Project"}, "ground_state": {"method": "r²SCAN", "program": "dft", "energy_above_hull_meV_per_atom": 25, "magnetic_order": "none"}, "notes_on_the_results": {"notes": ["The density of states is averaged over much less than 0.1 eV, and a mean over that range differs from it.", "The anisotropic transition temperature is from equations that let the gap vary over the Fermi surface, and follow the density of states away from the Fermi level. At a quarter of that temperature, the middle 90% of the states at the Fermi level have gaps of 0.25 to 0.38 meV, a spread of 42% of their mean.", "With an eighth of the points on the mesh for the Fermi surface, λ comes out within 1%, and the transition within 0.1 K. The full mesh's density of states is within 3% of the converged one. The phonons' own mesh wasn't refined. At q = (0, 0, 0.5), q = (0.5, 0.5, −0.5) and q = (1, 0, −0.5) in the reciprocal axes of the cell that is given, where a distortion would double the primitive cell, the phonons are merely interpolated, so an instability there could be missed.", "The remaining notes are on the crystal's structure and ground state.", "The crystal's structure is within 0.1 Å of space group Imma."]}, "run_times": {"this_property": ["r²SCAN single point (6 atoms, 75 k-points): 5 s on 4 vCPUs (AMD EPYC).", "r²SCAN relaxation, 2 runs (6 atoms, 5 steps): 12 s (256 k-points) and 14 s (594 k-points) on 16 vCPUs (AMD EPYC).", "r²SCAN DFPT electron–phonon coupling with its ground state, Boltzmann resistivity and Eliashberg equations (6 atoms, 324 k-points, 12-point q-mesh, 6,144-point fine k- and q-mesh): 11 min on 60 vCPUs (AMD EPYC).", "Together these used 11 vCPU-hours."]}}